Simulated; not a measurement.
{"material": "an amorphous solid of 70.0% TeO₂, 20.0% WO₃, 10.0% La₂O₃ by moles", "nominal_atomic_percent": {"La": 5.88, "O": 67.65, "Te": 20.59, "W": 5.88}, "how_its_cells_were_made": "The learned potential PET-MAD-S 1.6 cooled 6 melts of about 102 atoms (starting temperature 2700 to 3000 K) at 60 to 67 K/ps, with its pressure corrected to DFT's, to 45% of their starting temperature, and then to 300 K in a few ps. VASP, in r²SCAN+rVV10 without spin, then relaxed each glass's atoms and volume at 0 K. Springs kept the hot anions from pairing. So fast a quench leaves more disorder than a real glass has, and the composition may really crystallise or unmix.", "cells": 6, "density": {"method": "The volume that VASP's r²SCAN+rVV10 gave after the learned potential's quench.", "known_error": "It was 4% from the measured density (root mean square) in 45 oxide glasses and dense films.", "g_per_cm3": 5.93}, "thermal_conductivity": {"method": "Calculated by the harmonic theory of Allen and Feldman, in r²SCAN+rVV10 without spin, by our plane-wave PAW DFT code. That relaxed each cell's atoms again at its volume, to 0.003 eV/Å, and found its force constants by perturbation theory, at 500 eV and Γ. They were interpolated to 4×4×4 wavevectors, with the long-ranged forces of the Born charges. A mode's diffusivity sums its couplings to the others by the heat flux, and we gave that sum's delta function a Gaussian's standard deviation of 0.88 to 0.91 meV, which is four spacings of the lower half of the modes. The modes have Bose–Einstein statistics, and the structure is frozen at every temperature. Anharmonicity, the long free paths of sound waves, any electrons' heat and a film's interfaces are left out.", "known_error": "It usually reads low, and it failed its check on films. For about 55 bulk oxide glasses at room temperature, it gave a median 0.8 of the measured value, and 0.65 to 1.1 for eight in ten. About a quarter of those were measured as diffusivities, which we multiplied by our own heat capacities. For 19 oxide and nitride films the median was 0.8 too, but that range was 0.5 to 1.6, and it predicted the changes between one laboratory's films no better than assuming none. In–Zn and In–Ga–Zn oxides read 0.45 to 0.75, and no oxide of Hf or Zr could be checked. Other temperatures are nearly unchecked, and the cold values can be much lower still, as Si₃N₄'s was at 100 K.", "numerical_tests": "In tests on three to fourteen oxide cells each, other k-points, a higher cutoff or HSE06 moved the value at 300 K by under 2%. Twice the atoms moved Al₂O₃'s by 2%, and SiO₂'s by −1 ± 8%. VASP's force constants, with our own sum, agreed within 3% in two cells.", "cautions": ["Some of these results are doubtful; see the notes after them."], "at_300_k_w_per_m_k": 0.492, "its_standard_error_over_the_cells": 0.006, "by_cell_at_300_k_w_per_m_k": {"1": 0.476, "2": 0.479, "3": 0.486, "4": 0.502, "5": 0.515, "6": 0.494}, "thermal_diffusivity_at_300_k_mm2_per_s": 0.24, "by_temperature_w_per_m_k": {"100 K": 0.3, "150 K": 0.376, "200 K": 0.428, "250 K": 0.465, "300 K": 0.492, "400 K": 0.527, "500 K": 0.548, "600 K": 0.56}, "notes_on_the_results": {"cautions": ["In cells 5 and 6, some interpolated modes away from Γ are imaginary, and are left out."]}}, "minimum_thermal_conductivity": {"method": "Cahill and Pohl's formula, for comparison, with the speeds of sound from Voigt's averages of VASP's r²SCAN+rVV10 elastic constants. For those a learned potential proposed how the ions follow a strain.", "known_error": "For about 75 oxides and nitrides, the value at 300 K was a median 1.0 times the measured one, and 0.7 to 1.6 for eight in ten. Such cells' Young's moduli average about a fifth under the measured ones, so the speeds are probably a tenth low.", "longitudinal_and_transverse_speeds_km_per_s": [3.27, 1.78], "at_300_k_w_per_m_k": 0.58, "at_high_temperature_w_per_m_k": 0.61}, "thermodynamics": {"method": "Our harmonic sums over the same r²SCAN+rVV10 modes of our DFT code, at constant volume.", "known_error": "They weren't checked against measurements. They leave out anharmonicity, expansion, the glass transition and the configurational entropy.", "heat_capacity_j_per_g_k": {"100 K": 0.174, "150 K": 0.238, "200 K": 0.285, "250 K": 0.319, "300 K": 0.345, "400 K": 0.379, "500 K": 0.399, "600 K": 0.412}, "vibrational_entropy_at_300_k_j_per_k_and_mole_of_atoms": 24.1, "zero_point_energy_mev_per_atom": 63.2}, "vibrations": {"method": "Our sums over the same harmonic r²SCAN+rVV10 modes and Allen–Feldman diffusivities of our DFT code, with the cells pooled. A participation ratio is 1 where all atoms share a mode's energy equally.", "known_error": "They weren't checked against measurements. In four cells of various glasses, VASP's wavenumbers agreed within about 5 cm⁻¹ (root mean square). So small a cell describes the lowest band poorly, and overstates a localised mode's participation ratio.", "columns": ["per cent of the modes", "their mean diffusivity in mm²/s", "per cent of the conductivity at 300 K", "their mean participation ratio at Γ", "per cent of the infrared intensity at Γ, by the Born charges of every cell"], "by_wavenumber_per_cm": {"0 to 50": [5.1, 0.514, 13.9, 0.27, 0.6], "50 to 100": [11.4, 0.341, 20.7, 0.3, 2.1], "100 to 150": [10.8, 0.263, 14.8, 0.34, 3.8], "150 to 200": [10.1, 0.217, 11.1, 0.38, 5.0], "200 to 250": [8.5, 0.191, 7.9, 0.36, 5.8], "250 to 300": [7.5, 0.197, 6.9, 0.32, 7.7], "300 to 350": [7.3, 0.203, 6.5, 0.29, 8.1], "350 to 400": [6.4, 0.183, 4.9, 0.25, 6.0], "400 to 450": [4.6, 0.15, 2.6, 0.17, 4.6], "450 to 500": [3.6, 0.102, 1.3, 0.1, 4.0], "500 to 550": [2.3, 0.097, 0.7, 0.07, 4.7], "550 to 600": [2.6, 0.139, 1.1, 0.09, 9.7], "600 to 650": [3.6, 0.208, 2.0, 0.13, 11.0], "650 to 700": [3.7, 0.228, 2.0, 0.17, 8.8], "700 to 750": [3.4, 0.193, 1.4, 0.15, 5.6], "750 to 800": [3.7, 0.185, 1.3, 0.13, 6.2], "800 to 850": [2.4, 0.195, 0.8, 0.12, 3.4], "850 to 900": [1.2, 0.101, 0.2, 0.06, 1.9], "900 to 950": [1.1, 0.023, 0.0, 0.04, 0.8], "950 to 1000": [0.7, 0.005, 0.0, 0.02, 0.4]}}, "dielectric_response": {"method": "Perturbation theory in r²SCAN+rVV10 by our DFT code, on a shifted 2×2×2 mesh, with the ions' part from the harmonic modes at Γ. One soft mode can dominate that part in a cell, so these are medians over every cell.", "known_error": "These weren't themselves checked against measurements. In 356 oxide cells both constants were a median 2% above those of a method in VASP, whose static constant erred by about 25% against measured oxides. That one was 1.6 to 1.8 times too high for five of nine films with much La or Zr, and only 0.4 to 0.6 of the four highest measured constants, those of Nb₂O₅, SrTa₂O₆, LaLuO₃ and a bismuth borate.", "electronic_dielectric_constant": 4.3, "static_dielectric_constant": 23.5, "mean_born_charges_e": {"La": 4.54, "O": -2.15, "Te": 4.2, "W": 5.46}}, "run_times": ["r²SCAN+rVV10 relaxation, perturbation theory with a field and Allen–Feldman sums in our DFT code, 6 runs (102 atoms): 779 to 906 s each on 16 vCPUs (AMD EPYC)."]}